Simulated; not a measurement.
{"formula": "YIrAl4", "space_group": "Cmcm", "property": "orbital make-up of the electronic states", "method": {"name": "r²SCAN, with Löwdin's projections of the states", "program": "our DFT code", "known_error": "In our tests on 61 crystals, our DFT code and VASP agreed within 0.05 eV on a centre and 1 point on a share nine times in ten, but another choice of orbitals often changes a share by 10 to 60% of itself, and typically moves a centre by 0.1 eV, or by 0.3 for an early metal's d and 0.7 for a metal's p."}, "notes": ["Our DFT code projects the states on free atoms' orbitals, made orthogonal by Löwdin's method, and our own script averages over energy, so counts and shares are approximate.", "A shell's centre is the mean energy of the middle 80% of its filled states, over all its element's atoms, and its marks are the means around their 10% and 90% points. Its count includes its share of the bonds, so a formally empty shell has one too.", "Energies are from the Fermi level, and states are counted down to −12 eV, or −17 for Y 4d and Al 3p. A shell may have gaps between its marks, so its centre is a mean and needn't be a level. Weight in a distant band can pull a mark far out, and the centre too.", "Densities of states are of both spins, and are converged to about 5%, except beside narrow peaks and in dips. Those at the Fermi level are averaged over about 0.1 eV, so beside a steep edge they take in its tail.", "The rest of the states lies in shells that aren't named, such as most elements' outer s, or in no orbital, as between the atoms. Most metals' empty p shells aren't projected on, so their neighbours' counts and shares take in part of that weight.", "The d shell of Y is wide enough to take in part of the neighbours' states, so its weight in the filled states and at the Fermi level can be too high.", "These states are calculated without spin–orbit coupling, which would split Ir 5d."], "structure": {"cell": {"a": 4.157, "b": 15.74, "c": 6.688}, "sites": [["Y", "4c", 0, 0.38, 0.25], ["Ir", "4c", 0, 0.7238, 0.25], ["Al", "4a", 0, 0, 0], ["Al", "4c", 0, 0.5709, 0.25], ["Al", "8f", 0, 0.1867, 0.0528]], "relaxed_in": "r²SCAN", "starting_structure": "a calculated one from the Alexandria database"}, "values": {"filled_shells": {"Y 4d": {"electrons_per_atom": 2.2, "centre_eV": -2.43, "lower_mark_eV": -6.1, "upper_mark_eV": -0.5}, "Ir 5d": {"electrons_per_atom": 8.3, "centre_eV": -3.37, "lower_mark_eV": -5.2, "upper_mark_eV": -1.5}, "Al 3p": {"electrons_per_atom": 2.1, "centre_eV": -3.45, "lower_mark_eV": -7.4, "upper_mark_eV": -0.8}}, "states_at_the_fermi_level_per_eV_per_atom": 0.29, "mean_states_per_eV_per_atom_in_ranges_from_the_fermi_level": {"−1.5 to 0 eV": 0.47, "−0.3 to 0 eV": 0.3, "0 to 0.3 eV": 0.29, "0 to 1.5 eV": 0.28}, "shares_at_the_fermi_level_percent": {"Al 3p": 45, "Y 4d": 25, "Ir 5d": 15, "the rest": 15}, "states_at_the_fermi_level_per_eV_per_atom_of_its_element": {"Y 4d": 0.43, "Ir 5d": 0.25, "Al 3p": 0.19}}, "ground_state": {"method": "r²SCAN", "program": "our DFT code", "energy_above_hull_meV_per_atom": 102, "magnetic_order": "none"}, "notes_on_the_results": {"notes": ["Within 1.5 eV of the Fermi level the density of states, per eV and atom and averaged over about 0.1 eV, is highest (0.65) at −1.00 eV. Within 1.5 eV of the Fermi level it is lowest (0.19) at +0.90 eV."]}, "run_times": {"this_property": ["Our DFT code, r²SCAN single point with density of states (12 atoms, 486 k-points, 2,560-point k-mesh for the density of states): 29 s on 16 vCPUs (AMD EPYC)."]}}